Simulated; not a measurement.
{"formula": "CaZrO3", "space_group": "Pnma", "property": "point defect", "of": {"defect": "Dy on Ca's site"}, "method": {"name": "HSE06 supercell at one k-point, with the atoms relaxed from where r²SCAN left them after a search in PBEsol, and corrected for its size, with r²SCAN's changes of energy in a larger supercell of 200 atoms, with the 4f electrons of Dy held in the core, as many as Dy³⁺ has", "program": "VASP 6.6.1, with our DFT code for the band gap and the permittivities, and pydefect 0.10.1 for the correction", "known_error": "This sort of defect wasn't checked systematically, but donors' levels deeper than 0.1 eV were 0.3 eV from measured ones on average, and anion vacancies' 0.5 eV; any level at which the 4f shell of Dy gains or loses an electron is missing, and so is any charge that needs one; those tests had no larger supercell and no relaxation in the hybrid."}, "notes": ["Charges from +1 to −1 were calculated, in a supercell of 80 atoms whose images lie 11.2 Å apart. There, at one mean-value k-point, away from Γ, VASP relaxed eleven defect structures with PBEsol, and then, with r²SCAN, the best at each charge that the defect held. A relaxation stops, often at its first step in the second functional, once it is predicted to gain under 4 meV more in the first or 8 meV in the second, and that gain is counted. One that runs out of steps may have up to 50 meV left. The size correction (after Kumagai and Oba) uses a static permittivity of 29 to 53 by axis.", "Only the nearest neighbours are listed, so longer bonds may be left out.", "The remaining notes are on the crystal's structure and ground state.", "The gap in r²SCAN is typically 20 to 30% too narrow, by our tests."], "caution": "Some of these results are doubtful; see the notes after them.", "structure": {"cell": {"a": 5.771, "b": 8.013, "c": 5.579}, "sites": [["Ca", "4c", 0.0516, 0.25, 0.4862], ["Zr", "4a", 0, 0, 0], ["O", "4c", 0.4583, 0.25, 0.6078], ["O", "8d", 0.2002, 0.5573, 0.6975]], "relaxed_in": "r²SCAN", "starting_structure": "a measured one from the Crystallography Open Database"}, "values": {"host_band_gap_eV": 5.66, "stable_charges": [1, 0], "further_charges_may_be_stable": true, "transition_levels": [{"charges": "+1/0", "above_valence_band_eV": 5.66, "below_conduction_band_eV": 0.0, "kind": "shallow donor"}]}, "ground_state": {"method": "r²SCAN", "program": "our DFT code", "energy_above_hull_meV_per_atom": 0, "magnetic_order": "none"}, "notes_on_the_results": {"notes": ["VASP then relaxed the perfect cell and two of the defect's structures in HSE06, on the same lattice. The perfect cell's atoms moved by up to 0.01 Å, which gained 0.03 eV, and the defect's structures were given the same moves beforehand. The valence-band top is the perfect cell's highest level, moved by r²SCAN's step from its k-point to the true top. The gap of 5.66 eV is HSE06's by our DFT code on r²SCAN's structure, plus the 0.02 eV by which relaxing widened it at the cell's k-point.", "With r²SCAN, VASP also relaxed the states that are stable or nearly so in a larger supercell, of 200 atoms whose images lie 14.9 Å apart, and corrected them likewise. That changed their energies by −0.01 eV at +1 and 0.00 eV at 0. HSE06 wasn't run in that cell, and its energies at those charges are given the same changes.", "As the Fermi level rises through the gap, the defect's charge goes from +1 to 0. (+1/0) is shallow: no deeper state of its electron was found, and a hydrogen-like model with a calculated band mass of 0.87 free-electron masses binds it by under 0.01 eV. No negative state was found to be stable in the gap (but no starting structure put a second electron into the first one's distortion).", "Counting from the valence-band top, the study from r²SCAN's energies, in HSE06's gap of 5.64 eV on r²SCAN's structure, has (+1/0) at 5.51 eV. That study's energy at a charge of 0 isn't plain r²SCAN's, whose self-interaction tends to spread a carrier. The trapped electron's energy is taken from its orbital, as calculated in the same structure without that carrier. Not all of that study's levels are settled.", "At a charge of +1, it has 6 O at 2.26 to 2.47 Å, where Ca had 6 O at 2.33 to 2.66 Å.", "In HSE06 some of the charge is in a band at a charge of 0, so that state is left out.", "The defect's own relaxation in HSE06 gained 0.00 eV at +1.", "The 4f electrons of Dy are held in the core, so any band edge, level or trapping that they would bring is left out. At a charge of −1 the extra electrons spread widely from each of the search's usual starting structures that settled in PBEsol, whose conduction band lies too low. So four distorted starting structures were relaxed again at a k-point where that band lies 0.20 eV higher. None gave a settled structure with those electrons localised in the gap. A DX centre isn't ruled out.", "These further numbers aren't settled. A state at a charge of 0 isn't counted, since some of the charge is in a band. If it is counted, then by HSE06's own states, at +1 and 0, (+1/0) lies 0.11 eV inside the conduction band. The energy of so spread an electron depends on the cell. At its one k-point, the perfect crystal's lowest empty level lies 0.29 eV above the conduction-band bottom, and the electron gains up to 0.13 eV by exchange with itself.", "A shallow level's depth isn't the hybrid's own, since the model takes its mass and permittivity from the study in r²SCAN. HSE06 often makes so wide a gap too narrow, by a few tenths of an eV or, in the widest, by over 2 eV, so levels may lie further from one edge or both than is given, and one just inside the true gap may be missed.", "The remaining notes are on the crystal's structure and ground state.", "Learned potentials relaxed some other structures of this formula and put them higher, and DFT didn't calculate them, so one may still be lower."]}, "run_times": {"this_property": ["Our DFT code, r²SCAN single point (20 atoms, 36 k-points): 9 s on 4 vCPUs (Intel Xeon 6975P-C).", "Our DFT code, HSE06 single point with band energies (20 atoms, 24 k-points, bands at 5 k-points): 79 s on 16 vCPUs (Intel Xeon).", "Our DFT code, r²SCAN single point with band energies (20 atoms, 90 k-points, bands at 4 k-points): 9 s on 4 vCPUs (AMD EPYC 9R45).", "Our DFT code, r²SCAN DFPT Γ-point phonons, permittivity and Born charges with their ground state (20 atoms, 36 k-points, further k-points of its own for the field's response): 32 s on 16 vCPUs (AMD EPYC).", "pydefect, finite-size charge corrections, 18 runs: 2 to 4 s each on 4 vCPUs, summing to 49 s.", "Its runs, timed or not, include those on the perfect crystal, and the semilocal search for the defect's structures."]}}